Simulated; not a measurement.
{"formula": "LiTaFeGe", "space_group": "F-43m", "property": "orbital make-up of the electronic states", "method": {"name": "r²SCAN, with Löwdin's projections of the states", "program": "our DFT code", "known_error": "In our tests on 61 crystals, our DFT code and VASP agreed within 0.05 eV on a centre and 1 point on a share nine times in ten, but another choice of orbitals often changes a share by 10 to 60% of itself, and typically moves a centre by 0.1 eV, or by 0.3 for an early metal's d and 0.7 for a metal's p."}, "notes": ["Our DFT code projects the states on free atoms' orbitals, made orthogonal by Löwdin's method, and our own script averages over energy, so counts and shares are approximate.", "A shell's centre is the mean energy of the middle 80% of its filled states, over all its element's atoms, and its marks are the means around their 10% and 90% points. Its count includes its share of the bonds, so a formally empty shell has one too.", "Energies are from the valence-band top, and states are counted down to −12 eV, or −17 for Ta 5d, Ge 4s and Ge 4p. A shell may have gaps between its marks, so its centre is a mean and needn't be a level. Weight in a distant band can pull a mark far out, and the centre too.", "The shares of the highest filled and the lowest empty state are means over any states that are degenerate with them. Those within 0.3 eV can differ, since a flatter band nearby can outweigh that state.", "The rest of the states lies in shells that aren't named, such as most elements' outer s, or in no orbital, as between the atoms. Most metals' empty p shells aren't projected on, so their neighbours' counts and shares take in part of that weight.", "These states are calculated without spin–orbit coupling, which would split Ta 5d.", "The remaining notes are on the crystal's structure and ground state.", "r²SCAN puts the magnetic metals Cr, Fe and Co too low in energy beside many of their compounds, so one that has been made can seem unstable, most of all where that element is among its competing phases.", "In an intermetallic compound, boride, carbide or silicide of a transition metal, the gap in r²SCAN can be too wide as well as too narrow."], "values": {"filled_shells": {"Ta 5d": {"electrons_per_atom": 4.2, "centre_eV": -2.32, "lower_mark_eV": -5.6, "upper_mark_eV": -0.9}, "Fe 3d": {"electrons_per_atom": 7.1, "centre_eV": -1.48, "lower_mark_eV": -3.4, "upper_mark_eV": -0.5}, "Ge 4s": {"electrons_per_atom": 1.3, "centre_eV": -9.65, "lower_mark_eV": -10.5, "upper_mark_eV": -6.8}, "Ge 4p": {"electrons_per_atom": 3.3, "centre_eV": -3.73, "lower_mark_eV": -5.6, "upper_mark_eV": -1.2}}, "shares_within_0.3_eV_of_the_valence_band_top_percent": {"Fe 3d": 67, "Ta 5d": 16, "Ge 4p": 9, "the rest": 9}, "shares_within_0.3_eV_of_the_conduction_band_bottom_percent": {"Ta 5d": 83, "Fe 3d": 11, "Ge 4p": 3, "the rest": 3}, "shares_of_the_highest_filled_state_percent": {"Fe 3d": 69, "Ta 5d": 15, "Ge 4p": 8, "the rest": 9}, "shares_of_the_lowest_empty_state_percent": {"Ta 5d": 98, "the rest": 2}}, "structure": {"cell": {"a": 5.856}, "sites": [["Li", "4a", 0, 0, 0], ["Ta", "4c", 0.25, 0.25, 0.25], ["Fe", "4b", 0.5, 0.5, 0.5], ["Ge", "4d", 0.75, 0.75, 0.75]], "relaxed_in": "r²SCAN", "starting_structure": "a calculated one from the Open Quantum Materials Database"}, "ground_state": {"method": "r²SCAN", "program": "our DFT code", "energy_above_hull_meV_per_atom": 138, "magnetic_order": "none"}, "run_times": {"this_property": ["Our DFT code, r²SCAN single point with density of states (4 atoms, 8×8×8 k-mesh, 16×16×16 k-mesh for the density of states): 18 s on 4 vCPUs (Intel Xeon)."]}}